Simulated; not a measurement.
{"material": "amorphous Si₀.₆Ge₀.₄O₂ on monolayer MoSe₂", "family": "amorphous insulators on monolayer channels", "design": {"channel": "MoSe2", "host": "Si", "guest": "Ge", "share": 0.4, "nitrogen": 0}, "what": "one periodic stack of amorphous Si₀.₆Ge₀.₄O₂ and monolayer MoSe₂, with two interfaces", "formula": "Mo12Ge18H8O94Se24Si27", "method": "A stack is periodic, with one perfect trigonal prismatic sheet of 12 formula units between the two faces of a film of the insulator. The film was melted and quenched alone by the learned potential PET-MAD, with every mass set to 25 u, and four hydrogens on each face, which extra anions balance (two H₂O in an oxide). Restraints kept it within 21 Å, the anions apart, and each hydrogen on an anion near its face. That potential, with D3's dispersion, laid the sheet on the film and set the stack's height. Then r²SCAN+rVV10 relaxed its atoms for up to about eight steps at Γ, and r²SCAN at one other k-point lined up the sheet and the film's middle by the potentials at their atoms. The insulator's edges are medians over 6 cells of the glass alone, which PET-MAD quenched and r²SCAN relaxed. They are from PBE0 with 1/ε∞ of exact exchange, in one snapshot of PET-MAD's zero-point and 300 K vibrations. The sheet is cut from the 2H crystal, as r²SCAN+rVV10 relaxes that. Its edges are the free sheet's in HSE06, each moved as spin–orbit coupling moves r²SCAN's. The code is our DFT code, but for the crystal, the spin–orbit shifts and the glass's ε∞, which are VASP's. VASP is version 6.6.1, in our patched build r9 for the channel, and its unpatched build for the permittivity. Stacks and cells of the glass are tested by their structures, with limits of our own, and those that fail are left out of the means. A stack fails if its film flew apart in the melt, if its film is polarised, if it holds a molecule of N₂, or if it partly crystallised. A cell of the glass fails for either of the last two reasons, and also counts as partly crystallised if neighbouring cations' bond-order vectors q₆ overlap by over 0.5 on average. One with a bond between two anions is also run in r²SCAN on 2×2×2 k-points, and fails unless it has a gap of at least 0.5 eV there. Any that fail several tests are counted under only one. The method's own check against measurements was made without these tests. A film counts as polarised if its ions' formal charges, such as −2 for O, add up to a dipole of over 15 e Å, or if its potential varies by over 1 eV with depth. That potential is r²SCAN's at the atoms, less the bulk glass's, averaged over each of six layers 3 Å deep, and without the part that the two surfaces share in the median of this design's films.", "check_against_measurements": {"summary": "This method failed its check, against 20 barriers for holes by photoemission on MoS₂ and WS₂ of one or more layers. A change of insulator was 1.31 eV off (root mean square), where 0.5 was allowed and predicting no change gives 1.28. The values were 1.0 eV off, and the worst, one each of TiO₂ and ZnO, 2.5 eV. Three changes of channel on silica were 0.95 eV off, against 0.57. Six conduction edges by internal photoemission were from 0.4 eV too low to 1.4 eV too high. These figures are from before hydrogen was tethered to the anions in the melt. The channel's gap, which the barrier for electrons subtracts, is unchecked, as are the density, the permittivity and the bonds.", "properties": {}}, "caveats": ["A stack has a gap if r²SCAN gives it over 0.3 eV at its one k-point. The others are averaged in, and the mean is unsound if they are the majority.", "By our own rule, a cell is partly crystallised if its cations' strongest Bragg peak is over half a perfect crystal's. Glassy ones have 0.15 to 0.4 of it, and some lie between.", "The hybrid's gaps of these glasses can miss those of real films by about 2 eV either way. Silica's is 9.9 eV against a measured 8.9 (Afanas'ev and Stesmans, 2000).", "The quick quench leaves defects in some films, such as molecules of water, or silicon with under four anions."], "caution": "Some of these results are doubtful; see the notes after them.", "this_stack": {"electron_barrier_ev": 1.552, "hole_barrier_ev": 5.191, "r2scan_gap_at_one_k_point_ev": 1.997}, "mean_of_all_stacks": {"electron_barrier_ev": 1.373, "hole_barrier_ev": 5.37, "percent_with_a_gap": 100.0}, "stacks_in_the_mean": "5 of 16", "partly_crystallised": false, "strongest_bragg_peak_of_the_cations": 0.191, "closest_pair_across_without_hydrogen": {"atoms": "Se–O", "angstrom": 3.03}, "hydrogens_on_no_anion": 0, "oxygens_with_two_or_more_hydrogens": 2, "silicons_with_under_four_anions": 0, "quench_ps": 13.8, "structure_from_learned_potential": {"lattice_angstrom": [[11.46, 0.0, 0.0], [-5.73, 9.924, 0.0], [0.0, 0.0, 27.445]], "sites_fractional": [["Mo", 0.1455, 0.6503, 0.0621], ["Se", 0.8107, 0.3182, 0.0012], ["Se", 0.8118, 0.318, 0.1207], ["Mo", 0.3117, 0.9827, 0.0616], ["Se", 0.9777, 0.6488, 0.0028], ["Se", 0.9778, 0.6497, 0.1226], ["Mo", 0.1448, 0.1499, 0.0614], ["Se", 0.8113, 0.8158, 0.0014], ["Se", 0.81, 0.8165, 0.122], ["Mo", 0.3108, 0.4835, 0.0614], ["Se", 0.9781, 0.1501, 0.0007], ["Se", 0.9779, 0.1506, 0.1212], ["Mo", 0.4753, 0.815, 0.0612], ["Se", 0.145, 0.4847, 0.0008], ["Se", 0.1443, 0.4829, 0.122], ["Mo", 0.4772, 0.3157, 0.0614], ["Se", 0.1436, 0.9814, 0.0019], ["Se", 0.1454, 0.9838, 0.122], ["Mo", 0.6429, 0.6491, 0.0617], ["Se", 0.311, 0.3164, 0.001], ["Se", 0.3111, 0.3167, 0.1216], ["Mo", 0.8114, 0.9831, 0.0611], ["Se", 0.4769, 0.6497, 0.0012], ["Se", 0.4762, 0.6495, 0.1219], ["Mo", 0.6442, 0.1504, 0.0611], ["Se", 0.3099, 0.816, 0.0009], ["Se", 0.3114, 0.8167, 0.1223], ["Mo", 0.8099, 0.4833, 0.062], ["Se", 0.4775, 0.1495, 0.0009], ["Se", 0.4786, 0.1499, 0.1217], ["Mo", 0.9776, 0.816, 0.0623], ["Se", 0.6432, 0.4827, 0.0013], ["Se", 0.6425, 0.4825, 0.1222], ["Mo", 0.9784, 0.3176, 0.0609], ["Se", 0.6441, 0.9827, 0.0009], ["Se", 0.6421, 0.9809, 0.1202], ["O", 0.3341, 0.6834, 0.2399], ["O", 0.6322, 0.1102, 0.3865], ["Ge", 0.6767, 0.0827, 0.7067], ["O", 0.2966, 0.3966, 0.6473], ["Ge", 0.5899, 0.3088, 0.7103], ["O", 0.2387, 0.4372, 0.8526], ["Ge", 0.1644, 0.3094, 0.8096], ["Ge", 0.9515, 0.1421, 0.3677], ["O", 0.8566, 0.0228, 0.3229], ["O", 0.928, 0.2798, 0.3528], ["O", 0.3366, 0.8011, 0.4975], ["O", 0.2361, 0.0884, 0.5428], ["Si", 0.5434, 0.268, 0.8297], ["O", 0.2829, 0.2286, 0.4611], ["Si", 0.4337, 0.43, 0.6745], ["O", 0.9119, 0.6942, 0.8141], ["O", 0.0588, 0.2024, 0.5999], ["Si", 0.9948, 0.4105, 0.3144], ["O", 0.9891, 0.1962, 0.8229], ["Si", 0.2474, 0.099, 0.8334], ["O", 0.8293, 0.2986, 0.4348], ["O", 0.6545, 0.0803, 0.4842], ["O", 0.9777, 0.2908, 0.5283], ["O", 0.4151, 0.6368, 0.7952], ["O", 0.6224, 0.5963, 0.7968], ["O", 0.0352, 0.7916, 0.7196], ["O", 0.207, 0.7834, 0.3376], ["Si", 0.8283, 0.3539, 0.8584], ["Si", 0.1589, 0.758, 0.7139], ["Ge", 0.0335, 0.4642, 0.5468], ["Si", 0.4716, 0.4381, 0.3316], ["O", 0.1519, 0.4773, 0.336], ["O", 0.9893, 0.5741, 0.5785], ["O", 0.9745, 0.7547, 0.3779], ["Si", 0.3055, 0.9265, 0.3647], ["O", 0.8574, 0.7804, 0.4535], ["Si", 0.7134, 0.8835, 0.332], ["O", 0.1719, 0.3945, 0.4377], ["O", 0.4718, 0.3202, 0.2976], ["O", 0.7227, 0.462, 0.6888], ["Si", 0.7578, 0.2644, 0.2621], ["Si", 0.9265, 0.6751, 0.572], ["O", 0.0176, 0.7625, 0.902], ["O", 0.1789, 0.7491, 0.7739], ["O", 0.7617, 0.3717, 0.5167], ["O", 0.7143, 0.8168, 0.3835], ["O", 0.6208, 0.168, 0.5691], ["Si", 0.628, 0.305, 0.5499], ["O", 0.5542, 0.9408, 0.7404], ["Si", 0.9555, 0.1495, 0.5534], ["O", 0.4321, 0.4885, 0.728], ["Si", 0.5771, 0.0405, 0.3339], ["Ge", 0.2104, 0.3562, 0.5928], ["O", 0.6773, 0.9627, 0.6653], ["Si", 0.7638, 0.6297, 0.4741], ["Ge", 0.5603, 0.7135, 0.4866], ["O", 0.1354, 0.9628, 0.8076], ["O", 0.2898, 0.8728, 0.6831], ["O", 0.1435, 0.6291, 0.6817], ["O", 0.7376, 0.3584, 0.3061], ["O", 0.6061, 0.5916, 0.4769], ["Si", 0.6585, 0.064, 0.5437], ["Si", 0.7277, 0.1421, 0.433], ["Ge", 0.296, 0.7413, 0.6503], ["O", 0.6353, 0.5487, 0.3395], ["O", 0.4894, 0.2737, 0.5215], ["O", 0.1897, 0.0812, 0.8891], ["O", 0.9864, 0.5504, 0.3054], ["O", 0.5819, 0.901, 0.3322], ["O", 0.709, 0.873, 0.4878], ["O", 0.9762, 0.9959, 0.4094], ["O", 0.6746, 0.5542, 0.2467], ["O", 0.4524, 0.6739, 0.5366], ["Ge", 0.5956, 0.5529, 0.8582], ["O", 0.5393, 0.9198, 0.5606], ["Si", 0.3326, 0.2357, 0.5182], ["O", 0.8344, 0.6515, 0.6204], ["O", 0.5219, 0.3782, 0.8604], ["Si", 0.3634, 0.7796, 0.4414], ["O", 0.4351, 0.7313, 0.6695], ["Ge", 0.0421, 0.6608, 0.3544], ["O", 0.9922, 0.0432, 0.5244], ["O", 0.8755, 0.5041, 0.8788], ["O", 0.0294, 0.8379, 0.5641], ["O", 0.6646, 0.2604, 0.8571], ["O", 0.2552, 0.2271, 0.8045], ["Ge", 0.8085, 0.9001, 0.4353], ["Ge", 0.1352, 0.4944, 0.4001], ["O", 0.1273, 0.2106, 0.3662], ["O", 0.3109, 0.348, 0.5466], ["O", 0.8895, 0.2858, 0.894], ["O", 0.3831, 0.9088, 0.4115], ["O", 0.1105, 0.9166, 0.4748], ["O", 0.7811, 0.1563, 0.2096], ["O", 0.1164, 0.3643, 0.7565], ["Ge", 0.0581, 0.8022, 0.7837], ["O", 0.1728, 0.4856, 0.5811], ["O", 0.2166, 0.9931, 0.3825], ["O", 0.8815, 0.3682, 0.8021], ["O", 0.027, 0.5222, 0.4879], ["O", 0.4429, 0.2937, 0.6845], ["O", 0.6129, 0.1815, 0.6863], ["Si", 0.8896, 0.6503, 0.8713], ["Si", 0.6278, 0.6241, 0.2887], ["Ge", 0.2412, 0.2996, 0.4133], ["O", 0.2917, 0.7496, 0.588], ["O", 0.9937, 0.5225, 0.3974], ["O", 0.3167, 0.6938, 0.8742], ["O", 0.7483, 0.6386, 0.8891], ["O", 0.8212, 0.6274, 0.5272], ["Ge", 0.861, 0.4435, 0.4636], ["Si", 0.4042, 0.7851, 0.5468], ["O", 0.7957, 0.0724, 0.5638], ["Si", 0.5669, 0.8389, 0.7], ["Ge", 0.9441, 0.2742, 0.7743], ["O", 0.9252, 0.3326, 0.2634], ["O", 0.401, 0.1264, 0.8337], ["Si", 0.3618, 0.5934, 0.8508], ["Ge", 0.061, 0.9024, 0.4141], ["O", 0.6505, 0.3999, 0.5961], ["O", 0.4853, 0.5999, 0.8832], ["Si", 0.5218, 0.618, 0.7616], ["O", 0.7022, 0.7846, 0.2872], ["O", 0.5686, 0.5386, 0.6449], ["O", 0.8412, 0.1755, 0.7282], ["O", 0.6159, 0.7483, 0.7287], ["O", 0.3882, 0.3981, 0.3807], ["O", 0.2369, 0.6586, 0.4161], ["Ge", 0.6333, 0.391, 0.2689], ["Si", 0.0862, 0.9682, 0.5273], ["O", 0.6676, 0.1177, 0.2875], ["O", 0.4261, 0.0169, 0.327], ["O", 0.669, 0.3022, 0.2224], ["O", 0.4796, 0.7392, 0.4372], ["O", 0.7813, 0.5259, 0.4393], ["O", 0.8298, 0.0797, 0.4205], ["Si", 0.6979, 0.517, 0.6368], ["O", 0.585, 0.3073, 0.7735], ["O", 0.4599, 0.5453, 0.2928], ["H", 0.697, 0.0736, 0.2034], ["H", 0.2951, 0.7196, 0.2621], ["H", 0.3568, 0.6291, 0.2605], ["H", 0.8416, 0.1307, 0.2245], ["H", 0.2506, 0.1372, 0.9142], ["H", 0.2791, 0.7292, 0.8509], ["H", 0.0494, 0.8574, 0.8974], ["H", 0.9292, 0.2392, 0.877]]}, "structure_after_r2scan": {"lattice_angstrom": [[11.46, 0.0, 0.0], [-5.73, 9.924, 0.0], [0.0, 0.0, 27.445]], "sites_fractional": [["Mo", 0.0907, 0.6343, 0.0553], ["Se", 0.7569, 0.3022, 0.994], ["Se", 0.7581, 0.3026, 0.1146], ["Mo", 0.2577, 0.9673, 0.0548], ["Se", 0.9221, 0.6324, 0.9959], ["Se", 0.9232, 0.634, 0.116], ["Mo", 0.0915, 0.1344, 0.0543], ["Se", 0.7568, 0.8008, 0.9945], ["Se", 0.7568, 0.8012, 0.1157], ["Mo", 0.257, 0.4685, 0.0551], ["Se", 0.9243, 0.1344, 0.9939], ["Se", 0.9262, 0.1353, 0.1143], ["Mo", 0.423, 0.8007, 0.0552], ["Se", 0.0912, 0.4692, 0.994], ["Se", 0.0899, 0.4672, 0.1157], ["Mo", 0.4241, 0.3011, 0.0549], ["Se", 0.0901, 0.9664, 0.9945], ["Se", 0.0913, 0.9681, 0.1153], ["Mo", 0.5897, 0.6345, 0.0552], ["Se", 0.2585, 0.3031, 0.9946], ["Se", 0.2573, 0.3009, 0.1153], ["Mo", 0.7577, 0.9678, 0.0547], ["Se", 0.4233, 0.6351, 0.9947], ["Se", 0.4231, 0.6342, 0.116], ["Mo", 0.5911, 0.1352, 0.0546], ["Se", 0.2571, 0.8002, 0.9943], ["Se", 0.2569, 0.8011, 0.1159], ["Mo", 0.7557, 0.4674, 0.0553], ["Se", 0.4242, 0.1345, 0.9941], ["Se", 0.4244, 0.1344, 0.1153], ["Mo", 0.9232, 0.8007, 0.0553], ["Se", 0.5899, 0.4682, 0.9944], ["Se", 0.5894, 0.4675, 0.1159], ["Mo", 0.9244, 0.302, 0.0542], ["Se", 0.5903, 0.9673, 0.9943], ["Se", 0.5905, 0.9679, 0.115], ["O", 0.3419, 0.6839, 0.2509], ["O", 0.6389, 0.0872, 0.3885], ["Ge", 0.6987, 0.0983, 0.7067], ["O", 0.3092, 0.405, 0.6482], ["Ge", 0.5986, 0.3141, 0.7114], ["O", 0.2718, 0.4539, 0.8457], ["Ge", 0.1892, 0.3303, 0.8021], ["Ge", 0.9636, 0.1429, 0.3688], ["O", 0.8649, 0.0167, 0.3273], ["O", 0.9307, 0.2733, 0.3528], ["O", 0.3167, 0.7484, 0.5018], ["O", 0.2485, 0.0898, 0.5463], ["Si", 0.554, 0.2771, 0.8304], ["O", 0.2851, 0.2242, 0.4638], ["Si", 0.4474, 0.4387, 0.675], ["O", 0.9335, 0.7002, 0.8129], ["O", 0.0696, 0.2073, 0.6026], ["Si", 0.9885, 0.399, 0.3131], ["O", 0.0142, 0.2165, 0.8159], ["Si", 0.261, 0.1283, 0.8336], ["O", 0.8245, 0.3041, 0.4296], ["O", 0.6779, 0.0919, 0.4859], ["O", 0.9825, 0.2893, 0.5314], ["O", 0.4491, 0.6639, 0.7928], ["O", 0.644, 0.6042, 0.7964], ["O", 0.0731, 0.8343, 0.7251], ["O", 0.2112, 0.7658, 0.3412], ["Si", 0.8372, 0.3548, 0.8556], ["Si", 0.1934, 0.7965, 0.7203], ["Ge", 0.044, 0.4645, 0.5484], ["Si", 0.4787, 0.434, 0.3388], ["O", 0.1495, 0.4705, 0.3312], ["O", 0.0039, 0.5759, 0.5812], ["O", 0.9786, 0.7532, 0.3773], ["Si", 0.3063, 0.9093, 0.369], ["O", 0.8801, 0.7865, 0.4549], ["Si", 0.7264, 0.8747, 0.3374], ["O", 0.1461, 0.3656, 0.4338], ["O", 0.4729, 0.3103, 0.3068], ["O", 0.7325, 0.4658, 0.6896], ["Si", 0.7497, 0.241, 0.2623], ["Si", 0.9416, 0.6772, 0.5741], ["O", 0.043, 0.7611, 0.8987], ["O", 0.213, 0.7891, 0.7802], ["O", 0.7691, 0.3694, 0.5185], ["O", 0.7303, 0.8216, 0.3913], ["O", 0.6299, 0.1669, 0.5715], ["Si", 0.636, 0.3033, 0.5517], ["O", 0.594, 0.9589, 0.745], ["Si", 0.9638, 0.1493, 0.5567], ["O", 0.4525, 0.5025, 0.7281], ["Si", 0.5823, 0.0189, 0.3356], ["Ge", 0.2222, 0.3593, 0.5939], ["O", 0.691, 0.9752, 0.6646], ["Si", 0.783, 0.6358, 0.4753], ["Ge", 0.59, 0.7309, 0.4945], ["O", 0.1391, 0.9806, 0.8194], ["O", 0.3263, 0.9026, 0.688], ["O", 0.1683, 0.6611, 0.6898], ["O", 0.7314, 0.3285, 0.3104], ["O", 0.6282, 0.6057, 0.4794], ["Si", 0.6687, 0.065, 0.5446], ["Si", 0.7417, 0.1447, 0.4331], ["Ge", 0.3213, 0.7621, 0.6575], ["O", 0.6422, 0.5391, 0.3489], ["O", 0.4986, 0.273, 0.5226], ["O", 0.2148, 0.1555, 0.8862], ["O", 0.9697, 0.534, 0.3103], ["O", 0.5882, 0.8801, 0.3344], ["O", 0.7455, 0.8837, 0.4967], ["O", 0.9971, 0.0034, 0.4145], ["O", 0.6872, 0.539, 0.256], ["O", 0.4791, 0.6777, 0.5443], ["Ge", 0.6161, 0.5665, 0.8585], ["O", 0.5387, 0.9205, 0.5533], ["Si", 0.3417, 0.2349, 0.5199], ["O", 0.8463, 0.6531, 0.6214], ["O", 0.5384, 0.3912, 0.8609], ["Si", 0.371, 0.7612, 0.4459], ["O", 0.4549, 0.7442, 0.6774], ["Ge", 0.0421, 0.6546, 0.3555], ["O", 0.0059, 0.0462, 0.528], ["O", 0.8843, 0.5043, 0.8758], ["O", 0.0437, 0.8403, 0.5672], ["O", 0.6735, 0.2626, 0.8556], ["O", 0.2714, 0.2395, 0.7933], ["Ge", 0.8313, 0.9125, 0.4407], ["Ge", 0.1524, 0.4921, 0.3955], ["O", 0.1382, 0.2043, 0.3635], ["O", 0.3224, 0.3489, 0.5482], ["O", 0.8999, 0.286, 0.8898], ["O", 0.3628, 0.8814, 0.4194], ["O", 0.1266, 0.9188, 0.4779], ["O", 0.769, 0.1532, 0.2063], ["O", 0.1378, 0.3939, 0.7519], ["Ge", 0.0818, 0.8294, 0.7899], ["O", 0.1893, 0.4897, 0.5789], ["O", 0.2201, 0.9806, 0.3841], ["O", 0.8869, 0.3716, 0.7986], ["O", 0.0326, 0.5184, 0.4901], ["O", 0.4532, 0.3006, 0.6849], ["O", 0.6198, 0.1849, 0.6881], ["Si", 0.9077, 0.6541, 0.8701], ["Si", 0.6437, 0.6139, 0.2966], ["Ge", 0.2393, 0.2883, 0.4146], ["O", 0.3123, 0.7537, 0.5953], ["O", 0.0325, 0.5456, 0.4037], ["O", 0.3335, 0.7061, 0.8699], ["O", 0.7708, 0.6517, 0.888], ["O", 0.8399, 0.6306, 0.5282], ["Ge", 0.8681, 0.4406, 0.4661], ["Si", 0.4093, 0.7732, 0.5499], ["O", 0.803, 0.0707, 0.5673], ["Si", 0.5951, 0.8541, 0.7032], ["Ge", 0.9657, 0.2954, 0.7695], ["O", 0.9191, 0.3211, 0.2625], ["O", 0.4083, 0.1399, 0.8344], ["Si", 0.388, 0.6132, 0.8473], ["Ge", 0.0664, 0.8948, 0.4177], ["O", 0.6606, 0.4006, 0.5973], ["O", 0.5088, 0.6195, 0.8815], ["Si", 0.5496, 0.6328, 0.7606], ["O", 0.7258, 0.774, 0.2955], ["O", 0.5811, 0.5441, 0.6441], ["O", 0.8678, 0.2018, 0.7209], ["O", 0.6487, 0.7613, 0.7272], ["O", 0.3906, 0.4005, 0.3868], ["O", 0.3006, 0.6287, 0.413], ["Ge", 0.6299, 0.3705, 0.2756], ["Si", 0.0995, 0.9698, 0.5301], ["O", 0.6681, 0.0935, 0.2881], ["O", 0.4311, 0.9956, 0.3327], ["O", 0.6522, 0.2796, 0.2274], ["O", 0.5228, 0.788, 0.4497], ["O", 0.7982, 0.5306, 0.4407], ["O", 0.8525, 0.0906, 0.4246], ["Si", 0.7089, 0.5195, 0.6373], ["O", 0.5945, 0.3168, 0.7741], ["O", 0.476, 0.5426, 0.2988], ["H", 0.6901, 0.0719, 0.1945], ["H", 0.3003, 0.7069, 0.2768], ["H", 0.3713, 0.6278, 0.2669], ["H", 0.8465, 0.1409, 0.2056], ["H", 0.2776, 0.2286, 0.9066], ["H", 0.304, 0.7495, 0.8466], ["H", 0.0507, 0.8422, 0.9126], ["H", 0.9434, 0.2427, 0.8734]]}, "definitions": "The barrier for holes is the channel's valence edge less the insulator's, and that for electrons is the insulator's conduction edge less the channel's. By our own rule, the glass's valence edge passes over one filled level for every 20 anions, which in oxides usually puts it 0.2 to 0.7 eV under the highest, and with nitrogen can put it further. Its conduction edge passes over up to as many empty levels that are spread over fewer than ten atoms.", "notes_on_the_results": {"caveats": ["The barriers rest on the dipoles of the film's faces, which the potential and the assumed amount of hydrogen set, and the standard errors leave that out. The potential feels no long-range field, and nothing keeps a film unpolarised. So a stack's barriers are for the film's middle, between faces whose own can differ by up to 1 eV in the stacks that count. An insulator that is grown on a sheet may meet it quite differently, and its screening of the sheet's gap isn't included."]}, "run_times": ["r²SCAN and HSE06 on the channel in our DFT code, 2 runs (3 to 12 atoms): 10 to 58 s each on 16 vCPUs (AMD EPYC).", "melt, quench and vibrations of the glass with PET-MAD, 6 runs (114 atoms): 1,279 to 2,424 s each on 4 vCPUs (AMD EPYC, Intel Xeon).", "r²SCAN relaxation of the glass in our DFT code, 6 runs (114 atoms): 92 to 279 s each on 16 vCPUs (AMD EPYC, Intel Xeon).", "levels of the glass in our DFT code, once with HSE06 and twice with dielectric-dependent PBE0, 6 runs (114 atoms): 265 to 495 s each on 16 vCPUs (AMD EPYC, Intel Xeon).", "melt and quench of the film with PET-MAD, 16 runs (147 atoms): 1,094 to 2,030 s each on 4 vCPUs (AMD EPYC, Intel Xeon).", "relaxation of the sheet on the film with PET-MAD and D3, 16 runs (183 atoms): 310 to 762 s each on 4 vCPUs (AMD EPYC, Intel Xeon).", "r²SCAN+rVV10 relaxation of the stack in our DFT code, 16 runs (183 atoms): 74 to 275 s each on 16 vCPUs (AMD EPYC)."]}